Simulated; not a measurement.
{"formula": "CuZnTi(PO4)3", "space_group": "R3c", "property": "vacancy", "of": {"defect": "Zn vacancy", "charge": 0}, "method": {"name": "r²SCAN supercell, relaxed in a fixed cell", "program": "dft", "known_error": "In 25 pure metals the vacancy's energy was 0.3 eV from the measured one on average and up to 1.1 eV off, and five vacancies other than O's in compounds with a gap were 0.2 to 1.1 eV too low; no alloy or metallic compound was checked, and of magnetic compounds only two oxides, whose O vacancies were 0.3 and 0.9 eV too high."}, "notes": ["It is in an antiferromagnetic supercell of 72 atoms that repeats every 8.5 Å.", "In the compound the chemical potential of Zn is at most its element's, and wherever it is lower, the vacancy costs less by as much.", "Only the neutral defect was calculated, though in a crystal with a gap a charged one may cost less.", "The remaining notes are on the crystal's structure and ground state.", "r²SCAN can choose the wrong magnetic order, or give one to a crystal that really has none."], "caution": "Some of these results are doubtful; see the notes after them.", "structure": {"cell": {"a": 8.504, "c": 20.391}, "sites": [["Cu", "6a", 0, 0, 0.0017], ["Zn", "6a", 0, 0, 0.142], ["Ti", "6a", 0, 0, 0.2876], ["P", "18b", 0.0408, 0.3722, 0.0624], ["O", "18b", 0.0179, 0.1811, 0.0683], ["O", "18b", 0.1336, 0.4684, 0.1248], ["O", "18b", 0.1477, 0.4754, 0.001], ["O", "18b", 0.1692, 0.4827, 0.3866]], "relaxed_in": "r²SCAN", "starting_structure": "a calculated one from the Materials Project"}, "values": {"formation_energy_with_its_atom_put_in_its_element_eV": 6.23, "the_same_with_no_atom_moved_eV": 7.0, "element_as": "hcp Zn (space group P6_3/mmc)", "change_of_net_moment_muB": 2.0}, "ground_state": {"method": "r²SCAN", "program": "dft", "energy_above_hull_meV_per_atom": 62, "magnetic_order": "antiferromagnetic"}, "notes_on_the_results": {"notes": ["Relaxing moves the nearest atoms: 6 O by 0.20 Å outwards.", "The crystal's gap in r²SCAN is 1.10 eV, and the vacancy leaves 2.0 empty states in it, about 0.8 eV above the valence band, and 2.0 empty states about 0.1 eV above the valence band.", "Many real oxides, nitrides and halides trap a hole on one or two anions beside a cation's vacancy, and a functional without exact exchange tends to spread it. So such a vacancy's empty levels may lie much deeper in the gap, and nothing here shows that it is a shallow acceptor.", "A learned potential (PET-OMat) gave DFT its first guess, and found no other low minimum by pushing the atoms around this vacancy. Four further starting structures for DFT had a new bond between two of the vacancy's anions. One of those gave the lowest form, though those anions moved apart again. Also relaxed: the same site from its first guess, 0.14 eV higher (its largest move is O's 0.20 Å).", "The remaining notes are on the crystal's structure and ground state.", "Without a U, the gap in r²SCAN of a compound with moments on an open d shell can be several times too narrow."]}, "run_times": {"this_property": ["The learned potential PET-OMat, relaxations of a supercell with a vacancy (71 atoms, 1 defect position): 73 s on 16 vCPUs (Intel Xeon).", "r²SCAN relaxation in a fixed cell, 6 runs (16 k-points, spin-polarised): from 72 s (72 atoms, 7 steps) to 6.7 min (71 atoms, 18 steps) on 16 vCPUs, summing to 20 min.", "r²SCAN single point, 11 runs (spin-polarised): from 13 s (36 atoms, 32 k-points) to 1.8 min (71 atoms, 25 k-points) on 16 vCPUs, summing to 9.5 min.", "Together these used 8.3 vCPU-hours.", "Its runs, timed or not, include those on the perfect crystal, but not any shared ones behind its element's energy."]}}